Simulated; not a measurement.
{"formula": "AgAlCr4Te8", "space_group": "F-43m", "property": "electric field gradients and quadrupole couplings", "method": {"name": "r²SCAN+rVV10", "program": "dft", "known_error": "In our tests on 74 crystals, none a known magnet or with a U, 83 quadrupole couplings lay typically 10% from the measured ones, but small ones can be far off, and in four salts with nearly degenerate d orbitals Fe's Mössbauer splittings were mostly 1.6 to 3 times too large."}, "notes": ["The gradients are for atoms at rest. Vzz is the tensor's principal value of largest size. A coupling is the size of eQVzz/h, for the isotope's tabulated quadrupole moment Q (Stone, IAEA, INDC(NDS)-0833, 2021). A site's number counts its element's sites in the structure's order.", "Spin–orbit coupling is left out, which can move the gradients at and beside Te. In our tests it moved some heavy elements' by next to nothing, and Bi's in Bi₂Se₃ by over half.", "The gradients are those of the magnetic state, whose order, uneven filling of the orbitals or slight distortion can give a site a gradient or an asymmetry that the structure's symmetry forbids. Where it makes a site's atoms differ, the largest is given. An NQR line leaves out the hyperfine field of that order, which would split it.", "The remaining notes are on the crystal's structure and ground state.", "r²SCAN+rVV10 can choose the wrong magnetic order, or give one to a crystal that really has none."], "caution": "The crystal's structure or ground state is in some doubt; see the notes after the results.", "values": {"sites": {"Ag": {"Vzz_1e21_V_per_m2": 0.0}, "Al": {"Vzz_1e21_V_per_m2": 0.0}, "Cr": {"Vzz_1e21_V_per_m2": -1.03, "asymmetry": 0.0, "Vzz_axis": "along ⟨111⟩", "isotope": "53Cr", "quadrupole_coupling_size_MHz": 3.75, "highest_NQR_line_MHz": 1.88}, "Te1": {"Vzz_1e21_V_per_m2": 20.9, "asymmetry": 0.0}, "Te2": {"Vzz_1e21_V_per_m2": 3.34, "asymmetry": 0.0}}}, "structure": {"cell": {"a": 11.445}, "sites": [["Ag", "4a", 0, 0, 0], ["Al", "4c", 0.25, 0.25, 0.25], ["Cr", "16e", 0.6279, 0.6279, 0.6279], ["Te", "16e", 0.3837, 0.3837, 0.3837], ["Te", "16e", 0.8629, 0.8629, 0.8629]], "relaxed_in": "r²SCAN+rVV10", "starting_structure": "a calculated one, made by putting other elements into a structure from the Materials Project or the Crystallography Open Database and relaxing it with the learned potential PET-OMat"}, "ground_state": {"method": "r²SCAN+rVV10", "program": "dft", "energy_above_hull_meV_per_atom": 0, "magnetic_order": "ferromagnetic", "kind_of_order_is_decided_in_this_method": false}, "notes_on_the_results": {"notes": ["Among the atoms of Cr, Vzz lies along 4 different directions.", "By Löwdin's projections, Cr's d orbitals hold 4.84 electrons, and dxy + dx²−y² − (dxz + dyz)/2 − dz² is −0.03, with z along the axis of Vzz. These counts move charge from anions to cations, so they compare only between sites with like neighbours, and to about 0.03 electron. A positive imbalance makes Vzz more positive, but uneven p orbitals, which aren't counted, often outweigh it.", "The remaining notes are on the crystal's structure and ground state.", "The magnetic order is undecided, since the lowest states are too close to rank with confidence.", "The gap depends on the order: in r²SCAN+rVV10 and on the same k-points, another state, with opposed spins and no net moment, has a gap that is 0.45 eV wider.", "Calculated moments can open a gap as narrow as this crystal's in one that is really a metal, as r²SCAN's do in TaSe₂, though a real gap may also be wider."]}, "run_times": {"this_property": ["r²SCAN+rVV10 single point with electric field gradients (14 atoms, 128 k-points, spin-polarised): 79 s on 4 vCPUs (AMD EPYC).", "r²SCAN+rVV10 single point (14 atoms, 128 k-points, spin-polarised): 92 s on 4 vCPUs (AMD EPYC).", "Together these used 11 vCPU-minutes."]}}